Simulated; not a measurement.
{"formula": "Ni2V8O15", "space_group": "C2/c", "property": "magnetic moments under pressure", "method": {"name": "r²SCAN+U (U = 2.4 eV on Ni and 1 eV on V), from cells of slightly less and more volume with the shape and atoms relaxed, at 0 K", "program": "dft", "known_error": "In our tests of r²SCAN on three strongly magnetic metals, the net moment's fall with pressure was within 12% of the measured one in two of them, but three times too small in YFe₂, and in 29 crystals whose d ln m/d ln V was 1 or more, another meta-GGA found no magnetic order in half, and typically differed by a factor of two in the rest."}, "notes": ["The remaining notes are on the crystal's structure and ground state.", "r²SCAN+U can choose the wrong magnetic order, or give one to a crystal that really has none."], "caution": "Some of these results are doubtful; see the notes after them.", "values": {"log_moment_slope_with_log_volume": 0.28, "hydrostatic_bulk_modulus_GPa": 223}, "structure": {"cell": {"a": 9.661, "b": 5.001, "c": 20.657, "beta": 94.2}, "sites": [["Ni", "8f", 0.1601, 0.2416, 0.1302], ["V", "8f", 0.0379, 0.2632, 0.9715], ["V", "8f", 0.0606, 0.2579, 0.8301], ["V", "8f", 0.14, 0.2549, 0.2702], ["V", "8f", 0.243, 0.2544, 0.5714], ["O", "4e", 0, 0.9417, 0.25], ["O", "8f", 0.0288, 0.4073, 0.1898], ["O", "8f", 0.07, 0.1145, 0.6094], ["O", "8f", 0.1029, 0.4364, 0.0476], ["O", "8f", 0.1289, 0.0925, 0.4886], ["O", "8f", 0.1619, 0.4105, 0.9119], ["O", "8f", 0.1909, 0.0619, 0.3497], ["O", "8f", 0.2307, 0.4031, 0.7859]], "relaxed_in": "r²SCAN+U (U = 2.4 eV on Ni and 1 eV on V)", "starting_structure": "a calculated one from the Materials Project"}, "ground_state": {"method": "r²SCAN+U", "program": "dft", "energy_above_hull_meV_per_atom": 19, "magnetic_order": "ferrimagnetic"}, "notes_on_the_results": {"notes": ["With 2% less and more volume (steps of 0.02 in ln V), and the shape and atoms relaxed, in the same magnetic order, the pressure changes by +4.66 and −4.26 GPa, which is a bulk modulus of 223 GPa. Each 1% of volume changes a by 0.33%, b by 0.34% and c by 0.33%, and the angles too.", "The integral of the spin density's size, which is 0.74 μB per atom, changes by −0.56% when squeezed and by +0.56% when stretched, so d ln m/d ln V is 0.28. The net moment doesn't change.", "Its elastic constants didn't settle whether the structure is mechanically stable, and these results are for it with its symmetry kept.", "The remaining notes are on the crystal's structure and ground state.", "The lowest calculated mixture of competing phases rests on the fitted energy of Ni, with which that metal's compounds are usually off by 0.1 eV for each of its atoms, and seldom by over 0.3. Alloys and other metal-rich compounds of Ni are left out in r²SCAN+U, and one of them might lower the mixture.", "The crystal comes out as a metal with its U, which suits insulators: a U favours moments, and an order of charges or orbitals that would open a gap can be missed."]}, "run_times": {"this_property": ["r²SCAN+U relaxation in a fixed cell, 9 runs (50 atoms, 192 k-points, spin-polarised): from 3.5 min (4 steps) to 13 min (11 steps) on 16 vCPUs (AMD EPYC), summing to 76 min."]}}